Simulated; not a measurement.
{"formula": "C16H17N3O2", "space_group": "P-1", "property": "effective masses", "method": {"name": "r²SCAN+rVV10 without spin–orbit coupling or phonons, as the bare bands' conductivity masses, averaged over each edge's carriers at 300 K", "program": "The DFT code and BoltzTraP2 26.3.1"}, "notes": ["A carrier's mass is the harmonic mean over directions.", "The distance to the next band is the least at one k-point, among the states within 0.1 eV of the edge.", "A density-of-states mass gives the effective density of states at 300 K, and can lie under the conductivity mass where a band isn't parabolic.", "Values are capped at 50 mₑ. A heavier mass is only rough, and the interpolation's noise can make it far too light.", "Coordinates of k are in the reciprocal axes of the conventional cell.", "The remaining notes are on the crystal's structure and ground state.", "In a crystal of molecules, the gap in r²SCAN+rVV10 was typically 35 to 45% narrower than by G₀W₀ in our tests."], "caution": "Some of these results are doubtful; see the notes after them.", "values": {"electron_mass_mₑ": 2.8, "electron_masses_by_direction_mₑ": {"at 11° from [1−1−1]": 2.0, "at 18° from [101]": 2.7, "at 13° from [01−1]": 5.1}, "electron_density_of_states_mass_mₑ": 2.5, "effective_density_of_conduction_states_at_300_K_per_cm3": 9.9e+19, "conduction_bottom_at": "Γ", "distance_to_the_next_conduction_band_eV": 0.08, "hole_mass_mₑ": 14, "hole_masses_by_direction_mₑ": {"at 4° from a": 5.6, "at 8° from c": 28, "at 7° from the normal to the ac plane": "over 50"}, "hole_density_of_states_mass_mₑ": 10, "effective_density_of_valence_states_at_300_K_per_cm3": 8.2e+20, "valence_top_at": "zone-boundary point k = (0, 0, 0.5)", "distance_to_the_next_valence_band_eV": 0.03}, "structure": {"cell": {"a": 8.328, "b": 8.852, "c": 10.249, "alpha": 74.11, "beta": 83.7, "gamma": 70.65}, "sites": [["C", "2i", 0.0263, 0.2748, 0.384], ["C", "2i", 0.0329, 0.7954, 0.4902], ["C", "2i", 0.045, 0.5563, 0.6727], ["C", "2i", 0.0607, 0.7077, 0.9903], ["C", "2i", 0.068, 0.7835, 0.0909], ["C", "2i", 0.1649, 0.7006, 0.4222], ["C", "2i", 0.1764, 0.4623, 0.605], ["C", "2i", 0.1855, 0.5599, 0.9822], ["C", "2i", 0.2013, 0.7105, 0.1813], ["C", "2i", 0.2415, 0.5313, 0.4794], ["C", "2i", 0.3012, 0.8905, 0.2734], ["C", "2i", 0.3172, 0.4869, 0.0742], ["C", "2i", 0.3068, 0.9175, 0.764], ["C", "2i", 0.3273, 0.5624, 0.1743], ["C", "2i", 0.3869, 0.4158, 0.4175], ["C", "2i", 0.4607, 0.4877, 0.2802], ["H", "2i", -0.0041, 0.4979, 0.7685], ["H", "2i", 0.0236, 0.0748, 0.5589], ["H", "2i", 0.0298, 0.103, 0.8997], ["H", "2i", 0.0437, 0.237, 0.0801], ["H", "2i", 0.1308, 0.1992, 0.3336], ["H", "2i", 0.1799, 0.5005, 0.9043], ["H", "2i", 0.1947, 0.8769, 0.7657], ["H", "2i", 0.2309, 0.3301, 0.6493], ["H", "2i", 0.3303, 0.9179, 0.0653], ["H", "2i", 0.3434, 0.3153, 0.4076], ["H", "2i", 0.333, 0.9416, 0.5592], ["H", "2i", 0.4136, 0.371, 0.0681], ["H", "2i", 0.4381, 1.0128, 0.137], ["H", "2i", 0.4353, 0.6108, 0.7494], ["H", "2i", 0.4898, 0.3561, 0.4906], ["H", "2i", 0.482, 0.9945, 0.6335], ["H", "2i", 0.4836, 0.4198, 0.7107], ["O", "2i", 0.3351, 0.9285, 0.3733], ["O", "2i", 0.3598, 0.9235, 0.8701], ["N", "2i", 0.2113, 0.7812, 0.2891], ["N", "2i", 0.3482, 0.9554, 0.1461], ["N", "2i", 0.3763, 0.9572, 0.6419]], "relaxed_in": "r²SCAN+rVV10", "starting_structure": "a measured one from the Crystallography Open Database"}, "ground_state": {"method": "r²SCAN+rVV10", "program": "dft", "energy_above_hull_meV_per_atom": 144, "magnetic_order": "none"}, "notes_on_the_results": {"notes": ["Holes, whose edge lies at the zone-boundary point k = (0, 0, 0.5): 5.57 mₑ at 4° from a, 28.2 at 8° from c and 240 at 7° from the normal to the ac plane, with a harmonic mean of 13.7. Their density-of-states mass, with all bands and valleys, is 10.2 mₑ. At the edge's own wavevector, the next band lies 0.26 eV lower. Among the states within 0.1 eV of the edge, that vertical distance falls to about 0.03 eV."], "on_the_method": {"known_error": "We have no test on crystals of molecules or on bands as narrow as its holes', whose masses depend strongly on the functional, and whose real carriers often hop as small polarons."}}, "run_times": {"this_property": ["r²SCAN+rVV10 single point with band energies, 4 runs (76 atoms, 18 k-points): from 34 s (bands at 46 k-points) to 3.4 min (bands at 320 k-points) on 16 vCPUs, summing to 5.8 min.", "BoltzTraP2, band interpolation and Boltzmann transport (76 atoms, 9 bands, 312 irreducible k-points): 4 s on 4 vCPUs (AMD EPYC).", "Together these used 94 vCPU-minutes."]}}